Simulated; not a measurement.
{"formula": "Zn3P2S8", "space_group": "P-4n2", "property": "the gap and the moments in a hybrid functional", "method": {"name": "a hybrid functional, starting from the crystal as relaxed in r²SCAN", "program": "dft", "settings": {"hybrid": "r2SCANh"}, "run_in": "r²SCANh", "as_run": ["The DFT code calculated the crystal as relaxed in r²SCAN, with no atom moved, in r²SCANh, which has 10% exact exchange at every range, with the rest of exchange and correlation from r²SCAN."], "in_general": "Bands and any moments are made self-consistent in the hybrid from the ground state's magnetic order, with atoms held and without spin–orbit coupling. The less a crystal screens, the more exact exchange it needs. In our tests against 125 nonmagnetic solids' measured gaps, HSE06 was mostly nearer where PBE0 gave under 5 eV, which averaged 0.5 too wide. PBE0 was nearer above. Beyond 6.5 eV both fell short. The DFT code gives the levels and the moments, and our own scripts find the band edges among them."}, "notes": ["The DFT code calculated the crystal as relaxed in r²SCAN, with no atom moved, in r²SCANh, which has 10% exact exchange at every range, with the rest of exchange and correlation from r²SCAN."], "structure": {"cell": {"a": 7.833, "c": 9.096}, "sites": [["Zn", "2a", 0, 0, 0], ["Zn", "4h", 0, 0.5, 0.0154], ["P", "4f", 0.2423, 0.2577, 0.25], ["S", "8i", 0.0235, 0.7485, 0.8622], ["S", "8i", 0.0312, 0.237, 0.3749]], "relaxed_in": "r²SCAN", "starting_structure": "a measured one from the Crystallography Open Database"}, "values": {"band_gap_by_r²SCANh_in_eV": 3.38}, "notes_on_the_results": {"notes": ["Band gap (r²SCANh): 3.38 eV, direct, at Γ. r²SCAN's own gap is 2.72 eV, and direct."]}, "run_times": {"this_calculation": ["r²SCANh single point with band energies (26 atoms, 3×3×3 k-mesh, bands at 5 k-points): 51 s on 16 vCPUs (AMD EPYC)."]}}